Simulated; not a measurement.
{"formula": "YNiSb", "space_group": "F-43m", "property": "the gap in a hybrid whose share of exact exchange follows the crystal's screening", "method": {"name": "a dielectric-dependent hybrid, starting from the crystal as relaxed in r²SCAN", "program": "dft", "run_in": "DD-r²SCANH", "by_quantity": ["band gap: DD-r²SCANH; without spin–orbit coupling, which may invert its bands"], "in_general": "DD-r²SCANH is r²SCAN with a share 1/ε∞ of exact exchange at every range. Elements beyond Ni bring spin–orbit coupling, except beside some lanthanides. Zero-point motion, narrowing wide gaps by up to 1 eV, is omitted. Allowing for both, over 39 solids (Riemelmoser et al., 2026, Nat. Commun. 17, 8323) its mean error was 0.1 eV for gaps under 4.5 eV and 0.4 above. HSE06 rivals it only below 2 eV. The DFT code gives the permittivity and the levels, and our own scripts find the band edges among them.", "caveats": ["This hybrid has no fitted number, but its authors chose r²SCAN as its base by agreement with measured band gaps, and this crystal may have been among those compared."]}, "notes": ["The DFT code calculated the crystal as relaxed in r²SCAN, with no atom moved, in the dielectric-dependent hybrid DD-r²SCANH, which here is r²SCAN with 6.0% exact exchange at every range.", "That share is the inverse of the electronic permittivity, which by perturbation theory in r²SCAN is 16.7."], "caution": "Some of these results are doubtful; see the notes after them.", "values": {"band_gap_by_DD-r²SCANH_in_eV": null, "excess_of_the_least_direct_gap_over_the_band_gap_by_DD-r²SCANH_in_eV": null, "electronic_permittivity_by_r²SCAN": 16.68}, "structure": {"cell": {"a": 6.33}, "sites": [["Y", "4a", 0, 0, 0], ["Ni", "4c", 0.25, 0.25, 0.25], ["Sb", "4b", 0.5, 0.5, 0.5]], "relaxed_in": "r²SCAN", "starting_structure": "a measured one from the Crystallography Open Database"}, "notes_on_the_results": {"notes": ["Band gap in DD-r²SCANH, without spin–orbit coupling: 0.57 eV, indirect, from Γ to X. The least direct gap is 1.49 eV, at a point near k = (0.13, 0.04, 0.01). Here k is in the reciprocal axes of the conventional cell.", "The gap with the coupling isn't given. With the coupling, r²SCAN's gap is 0.36 eV, but it may be one between inverted bands, which this hybrid would misjudge. In an ordinary gap the coupling makes about the same change in r²SCAN and in the hybrid, and that couldn't be shown here."], "on_the_method": {"caveats": ["The gap with the coupling isn't given. With the coupling, r²SCAN's gap is 0.36 eV, but it may be one between inverted bands, which this hybrid would misjudge."]}}, "run_times": {"this_calculation": ["r²SCAN DFPT permittivity and Born charges with their ground state (3 atoms, 7×7×7 k-mesh, 10×10×10 non-uniform k-mesh for the field's response in a reduced basis): 88 s on 4 vCPUs (Intel Xeon).", "r²SCAN-based global hybrid single point (3 atoms, 6×6×6 k-mesh): 15 s on 16 vCPUs (Intel Xeon).", "r²SCAN-based global hybrid single point with band energies (3 atoms, 6×6×6 k-mesh, bands at 1 k-point): 26 s on 16 vCPUs (Intel Xeon).", "r²SCAN+SOC single point with band energies (3 atoms, 6×6×6 k-mesh, with a search for the band edges over many further k-points): 14 s on 4 vCPUs (AMD EPYC).", "Together these used 18 vCPU-minutes."]}}